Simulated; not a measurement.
{"material": "amorphous SiO₂/largely crystalline HfO₂ with an oxide layer of 50% Hg and 50% Zr", "family": "dipole layers between amorphous silica and largely crystalline hafnia", "design": {"dopant": "Zr", "codopant": "Hg", "share": 50}, "added_cations_1e14_per_cm2": {"Hg": 3.63, "Zr": 3.63}, "method": "Learned potentials made this structure. NEP89 quenched the two films, and PET-MAD relaxed them, and then, with every mass set to 25 u, melted the middle of the stack at 5000 K, held it at 3200 K for 4.5 ps, cooled it to 1400 K in 9 ps and then to 100 K, and relaxed it. r²SCAN at 500 eV (PAW, Γ point, dipole correction) then relaxed it for up to 12 steps, towards 0.12 eV/Å. Atoms tagged 0 stayed where the potentials put them, and those tagged 2 moved as one body. The undoped stacks' and crystalline oxides' values were calculated beforehand in the DFT code, with the same PAW files. A threshold shift is the vacuum step of a blank, which is the same stack with a layer of HfO₂, less this stack's.", "check_against_measurements": "This method missed its check: for six elements, differences between mean shifts were 0.32 V off, where 0.25 was allowed and predicting no change gives 0.44. That supports a large change's direction, and not its size. The other quantities are unchecked. No measured shift was compared for Hg. No measured shift was compared for Zr.", "limits": "There is no silicon channel, gate metal or fixed charge, and the layer was put at the interface by hand. The potentials have no explicit long-range electrostatics. PET-MAD's energies favour large dipoles more than r²SCAN's do, so it probably exaggerates differences between layers. The slab's free faces can set its gap. The melt's height is fixed by an assumed volume for each oxide, which the added thickness mostly repeats.", "note": "This is one small glass. Its step scatters from glass to glass by 0.6 to 1.2 V, depending on the layer, so only the mean of many is a prediction. A state's shares are as the DFT code divides it among the atoms, and another division would give other shares.", "zero_of_the_shifts": "The blank only adds HfO₂ to HfO₂, which should shift nothing, yet its vacuum step lies 0.26 ± 0.05 V from that of the stack with no layer, for an unknown cause. So the zero of these shifts is unsure by about that much, and those from the blank were mostly more negative than the measured ones.", "r2SCAN": {"vacuum_step_hafnia_less_silica_eV": -0.02, "slab_gap_eV": 1.363, "highest_filled_state_shares": {"O": 0.95, "Si": 0.0, "Hf": 0.04, "Zr": 0.0, "Hg": 0.0}, "lowest_empty_state_shares": {"O": 0.48, "Si": 0.04, "Hf": 0.0, "Zr": 0.01, "Hg": 0.48}, "threshold_shift_V": -1.607, "largest_force_left_eV_per_angstrom": 1.813, "dopants": {"Hg": {"effective_coordination_number": 2.04, "oxygen_bond_angstrom": 2.034, "share_of_its_oxygens_on_Si": 0.88, "share_of_its_oxygens_on_Hf": 0.25}, "Zr": {"effective_coordination_number": 5.69, "oxygen_bond_angstrom": 2.102, "share_of_its_oxygens_on_Si": 0.25, "share_of_its_oxygens_on_Hf": 0.75}}, "Si_O_Si_bridges": 42, "oxygens_on_one_Si": 12, "O_O_bonds": 0}, "structure_from_the_learned_potentials": {"cell_angstrom": [10.5, 10.5, 29.0], "elements": "O O O Si O Si Si Si O O O O O O Si O Si Si O O O O O O Si O Si O O Si Si Si O Si O O O Si Si O O O O O O O O Si O O O Si O Si O O O O O O Si O Si O Si O Si O Si O Si O O O O O O O Hf O O O O O O Hf Hf Hf O Hf O Hf O O Hf O O O O O O O O O O Hf O O Hf O O O O Hf O Hf Hf O O O O Hf O Hf O O Hf O O O Hf Hf O O Hf Hf Hf Hf O Hf Hf O O Hf O O O Zr O O O Hg Hg Zr O O O O Zr Hg O Hg Zr O", "tags": "10100011111111100111100011000101010111110011101110101110000000100111000011211211212212221111122212121121122211221111222221211221111121222221222111111111111111111111", "positions_angstrom": [[6.614, 8.0, 11.172], [4.009, 0.845, 5.691], [1.749, 1.863, 14.644], [4.506, 9.771, 5.806], [3.148, 3.468, 6.158], [2.521, 4.906, 6.755], [3.644, 5.175, 9.721], [8.274, 3.072, 8.87], [4.607, 9.01, 14.005], [9.21, 5.758, 11.61], [8.179, 10.301, 10.709], [0.777, 7.209, 12.012], [2.35, 5.764, 10.514], [8.285, 3.991, 19.435], [6.226, 4.205, 13.299], [4.399, 2.02, 8.051], [7.486, 9.611, 5.997], [5.153, 2.594, 9.384], [2.159, 10.04, 13.268], [10.203, 0.286, 14.109], [9.603, 8.09, 10.217], [7.993, 0.663, 5.856], [10.472, 0.589, 6.24], [8.596, 8.468, 5.583], [6.723, 9.654, 11.015], [7.4, 5.862, 9.756], [9.773, 7.464, 6.139], [3.448, 8.718, 5.095], [9.188, 4.302, 8.268], [3.149, 8.744, 13.401], [3.411, 1.947, 6.754], [8.001, 4.942, 10.938], [0.634, 7.739, 5.249], [1.291, 0.291, 14.448], [2.069, 1.305, 7.412], [3.188, 8.023, 11.902], [0.842, 4.066, 13.425], [9.705, 7.31, 11.65], [1.205, 3.459, 14.89], [6.641, 3.073, 8.799], [2.666, 6.396, 6.047], [0.243, 10.16, 8.636], [6.605, 2.58, 13.122], [4.101, 3.667, 9.991], [1.595, 10.008, 15.793], [9.349, 5.873, 6.066], [5.812, 9.896, 9.686], [2.035, 7.289, 11.002], [1.602, 8.114, 9.659], [8.902, 1.745, 8.134], [5.447, 1.795, 10.769], [9.834, 4.478, 6.78], [4.796, 6.024, 10.494], [5.588, 1.479, 12.378], [8.553, 3.438, 10.478], [1.863, 9.152, 6.935], [10.144, 7.732, 7.716], [6.03, 9.548, 5.224], [9.42, 3.087, 5.974], [0.948, 4.583, 6.929], [9.185, 1.55, 6.534], [3.348, 5.159, 8.112], [6.14, 6.82, 10.141], [7.209, 9.273, 7.56], [2.166, 7.961, 5.82], [6.187, 10.454, 12.327], [0.14, 8.548, 9.04], [8.973, 8.17, 12.816], [1.078, 0.036, 7.296], [4.611, 9.432, 7.404], [5.838, 8.989, 8.358], [5.655, 7.423, 8.747], [0.493, 7.612, 20.174], [5.673, 5.913, 18.072], [1.651, 4.076, 23.853], [0.074, 3.635, 15.974], [4.096, 1.093, 16.538], [4.09, 0.566, 23.903], [1.793, 5.768, 19.682], [0.196, 5.603, 18.394], [1.686, 2.329, 21.896], [3.214, 9.295, 18.21], [1.65, 0.576, 23.849], [6.903, 7.57, 23.854], [8.26, 6.043, 17.777], [5.528, 4.07, 22.38], [0.28, 4.072, 22.377], [8.196, 5.819, 23.477], [2.524, 6.694, 17.899], [7.14, 2.364, 19.814], [6.721, 4.758, 11.855], [4.393, 7.518, 18.534], [5.775, 9.286, 18.08], [4.093, 4.068, 23.904], [5.527, 0.568, 22.381], [9.341, 0.571, 23.905], [0.653, 9.26, 18.224], [1.688, 9.32, 21.895], [6.976, 5.137, 14.339], [9.344, 4.07, 23.903], [5.949, 2.023, 18.209], [0.129, 7.475, 16.408], [9.659, 2.323, 22.087], [8.543, 1.846, 17.788], [2.653, 4.019, 15.382], [8.194, 9.318, 23.479], [9.664, 9.324, 22.09], [4.411, 2.318, 22.09], [9.79, 0.46, 18.649], [2.99, 0.841, 19.648], [6.938, 5.821, 21.894], [9.662, 5.821, 22.084], [8.018, 3.89, 16.477], [2.089, 8.247, 16.61], [5.928, 4.044, 20.309], [5.743, 9.035, 15.694], [8.193, 2.32, 23.48], [4.413, 9.317, 22.087], [6.939, 9.315, 21.896], [6.902, 4.072, 23.85], [1.652, 7.569, 23.847], [7.161, 9.27, 19.727], [1.689, 5.817, 21.891], [6.967, 2.085, 16.493], [5.766, 7.575, 20.165], [4.413, 5.818, 22.087], [0.277, 0.574, 22.38], [2.897, 4.116, 19.38], [5.733, 0.449, 20.21], [3.076, 7.541, 20.129], [1.914, 9.292, 19.823], [1.797, 2.557, 19.804], [9.344, 7.569, 23.9], [8.597, 9.31, 18.217], [0.28, 7.57, 22.375], [5.531, 7.568, 22.38], [2.944, 5.818, 23.476], [2.943, 2.32, 23.478], [4.093, 7.568, 23.904], [7.046, 5.726, 19.664], [2.944, 9.317, 23.478], [6.936, 2.319, 21.897], [6.9, 0.569, 23.85], [4.52, 0.484, 18.427], [2.412, 7.644, 14.448], [6.723, 0.318, 15.638], [8.3, 0.586, 20.031], [9.656, 3.922, 17.768], [0.516, 0.446, 20.28], [0.455, 2.263, 18.34], [0.538, 4.08, 20.367], [10.112, 2.79, 12.319], [3.491, 5.887, 14.065], [3.983, 2.47, 15.082], [4.3, 1.519, 13.327], [8.25, 7.452, 19.926], [5.575, 3.422, 15.84], [6.971, 7.535, 15.689], [6.846, 5.567, 16.333], [9.665, 7.802, 14.701], [4.592, 4.268, 13.443], [9.262, 0.121, 12.351], [9.726, 7.497, 18.45], [4.205, 7.915, 16.43]]}, "structure_after_r2SCAN": {"cell_angstrom": [10.5, 10.5, 29.0], "elements": "O O O Si O Si Si Si O O O O O O Si O Si Si O O O O O O Si O Si O O Si Si Si O Si O O O Si Si O O O O O O O O Si O O O Si O Si O O O O O O Si O Si O Si O Si O Si O Si O O O O O O O Hf O O O O O O Hf Hf Hf O Hf O Hf O O Hf O O O O O O O O O O Hf O O Hf O O O O Hf O Hf Hf O O O O Hf O Hf O O Hf O O O Hf Hf O O Hf Hf Hf Hf O Hf Hf O O Hf O O O Zr O O O Hg Hg Zr O O O O Zr Hg O Hg Zr O", "tags": "10100011111111100111100011000101010111110011101110101110000000100111000011211211212212221111122212121121122211221111222221211221111121222221222111111111111111111111", "positions_angstrom": [[6.627, 7.864, 11.17], [4.009, 0.845, 5.691], [1.724, 1.29, 14.939], [4.506, 9.771, 5.806], [3.148, 3.468, 6.158], [2.521, 4.906, 6.755], [3.611, 5.125, 9.72], [8.281, 3.057, 8.883], [4.508, 8.507, 14.119], [9.178, 5.669, 11.54], [8.144, 10.22, 10.966], [0.714, 7.106, 11.986], [2.282, 5.665, 10.473], [8.1, 3.111, 19.52], [6.346, 3.882, 13.279], [4.399, 2.02, 8.051], [7.486, 9.611, 5.997], [5.15, 2.556, 9.383], [2.063, 9.642, 13.469], [10.094, -0.125, 14.417], [9.564, 8.072, 10.228], [7.993, 0.663, 5.856], [10.472, 0.589, 6.24], [8.596, 8.468, 5.583], [6.694, 9.504, 11.062], [7.319, 5.733, 9.736], [9.773, 7.464, 6.139], [3.448, 8.718, 5.095], [9.188, 4.302, 8.268], [3.044, 8.337, 13.495], [3.411, 1.947, 6.754], [7.964, 4.843, 10.918], [0.634, 7.739, 5.249], [1.191, -0.251, 14.715], [2.069, 1.305, 7.412], [3.137, 7.82, 11.929], [0.43, 3.323, 13.647], [9.652, 7.218, 11.629], [1.104, 2.862, 15.074], [6.641, 3.018, 8.814], [2.666, 6.396, 6.047], [0.243, 10.16, 8.636], [6.661, 2.262, 12.935], [4.115, 3.636, 10.0], [1.443, 9.342, 15.985], [9.349, 5.873, 6.066], [5.876, 9.845, 9.703], [1.977, 7.18, 10.992], [1.568, 8.065, 9.672], [8.902, 1.745, 8.134], [5.331, 1.65, 10.718], [9.834, 4.478, 6.78], [4.743, 6.0, 10.479], [5.481, 1.252, 12.288], [8.537, 3.363, 10.482], [1.863, 9.152, 6.935], [10.144, 7.732, 7.716], [6.03, 9.548, 5.224], [9.42, 3.087, 5.974], [0.948, 4.583, 6.929], [9.185, 1.55, 6.534], [3.348, 5.159, 8.112], [6.106, 6.741, 10.11], [7.209, 9.273, 7.56], [2.166, 7.961, 5.82], [5.967, 10.206, 12.317], [0.119, 8.542, 9.057], [8.894, 7.915, 12.882], [1.078, 0.036, 7.296], [4.611, 9.432, 7.404], [5.838, 8.989, 8.358], [5.655, 7.423, 8.747], [0.334, 6.667, 20.18], [5.515, 4.993, 18.012], [1.459, 3.089, 23.84], [0.086, 2.987, 16.255], [4.125, 0.375, 16.485], [3.898, -0.42, 23.89], [1.635, 4.835, 19.665], [0.018, 4.729, 18.43], [1.494, 1.343, 21.883], [3.066, 8.386, 18.213], [1.458, -0.411, 23.836], [6.711, 6.584, 23.841], [8.08, 5.136, 17.806], [5.336, 3.084, 22.367], [0.088, 3.086, 22.364], [8.004, 4.832, 23.464], [2.321, 5.826, 17.835], [6.995, 1.425, 19.841], [6.716, 4.647, 11.893], [4.217, 6.566, 18.46], [5.609, 8.38, 18.008], [3.901, 3.082, 23.891], [5.336, -0.418, 22.368], [9.149, -0.415, 23.892], [0.485, 8.291, 18.239], [1.496, 8.334, 21.882], [7.47, 4.313, 14.336], [9.152, 3.084, 23.89], [5.723, 1.177, 18.29], [-0.059, 6.634, 16.355], [9.467, 1.337, 22.074], [8.271, 0.934, 18.008], [2.584, 3.523, 15.267], [8.002, 8.332, 23.466], [9.472, 8.337, 22.077], [4.219, 1.332, 22.077], [9.581, -0.512, 18.704], [2.824, -0.079, 19.618], [6.746, 4.835, 21.881], [9.47, 4.835, 22.071], [7.974, 2.904, 16.548], [1.878, 7.459, 16.626], [5.736, 3.092, 20.29], [5.659, 8.218, 15.785], [8.001, 1.334, 23.467], [4.221, 8.331, 22.074], [6.747, 8.329, 21.883], [6.71, 3.086, 23.837], [1.46, 6.583, 23.834], [6.98, 8.307, 19.741], [1.497, 4.831, 21.878], [6.788, 1.213, 16.616], [5.575, 6.627, 20.118], [4.221, 4.832, 22.074], [0.085, -0.412, 22.367], [2.674, 3.154, 19.31], [5.538, -0.548, 20.17], [2.919, 6.558, 20.088], [1.753, 8.314, 19.834], [1.607, 1.584, 19.798], [9.152, 6.582, 23.887], [8.404, 8.365, 18.212], [0.088, 6.583, 22.362], [5.339, 6.582, 22.367], [2.752, 4.831, 23.463], [2.751, 1.334, 23.465], [3.901, 6.581, 23.891], [6.823, 4.789, 19.688], [2.752, 8.331, 23.465], [6.744, 1.333, 21.884], [6.708, -0.417, 23.837], [4.362, -0.411, 18.437], [2.242, 7.184, 14.423], [6.748, -0.539, 15.702], [8.127, -0.427, 20.112], [9.544, 2.97, 17.973], [0.356, -0.527, 20.269], [0.26, 1.252, 18.325], [0.302, 3.086, 20.295], [9.116, 2.684, 13.321], [3.546, 5.547, 14.299], [3.894, 1.903, 15.188], [4.258, 1.348, 13.311], [8.083, 6.511, 19.944], [5.561, 2.75, 15.885], [6.751, 6.621, 15.637], [6.804, 4.637, 16.359], [9.494, 7.297, 14.731], [4.804, 4.075, 13.659], [9.111, -0.17, 12.7], [9.548, 6.57, 18.479], [4.028, 7.041, 16.355]]}, "run_times": ["melt and quench of 2 cells with the learned potential PET-MAD, 64 runs (164 atoms): 2,432 to 6,068 s each on 4 vCPUs (AMD EPYC, Intel Xeon).", "r²SCAN relaxation, 117 runs (164 atoms): 139 to 2,108 s each on 16 vCPUs (AMD EPYC, Intel Xeon).", "HSE06 single point, 2 runs (164 atoms): 415 to 482 s each on 16 vCPUs (AMD EPYC)."]}